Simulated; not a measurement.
{"formula": "ZnSnO3", "space_group": "R-3", "property": "point defect", "of": {"defect": "interstitial O"}, "method": {"name": "r²SCAN supercell at one k-point, searched from several starting structures in PBEsol, relaxed in VASP, given its energies by single points in our DFT code, corrected for its size, and set against HSE06's band edges", "program": "VASP 6.6.1 for the supercells' structures, with our DFT code for their energies, our DFT code for the band edges and the permittivity, and pydefect 0.10.1 for the correction", "known_error": "This sort of defect wasn't checked systematically, but donors' levels deeper than 0.1 eV were 0.4 eV from measured ones on average, and anion vacancies' 0.6 eV; formation energies were 0.5 eV off for Schottky and Frenkel pairs, nearly all in halides, and a like calculation of neutral oxygen vacancies was 0.8 eV off. All those tests but the oxygen vacancies' had VASP's energies for the supercells, and not our DFT code's. The cells weren't relaxed again in our DFT code, which would usually change the energies only slightly. A capture's relaxation and emission peak are more sensitive to that."}, "notes": ["Charges from +2 to −2 were calculated, in a supercell of 80 atoms whose images lie 10.6 Å apart. There, at one mean-value k-point, away from Γ, VASP relaxed 20 defect structures with PBEsol, and then, with r²SCAN, the best at each charge that the defect held. A relaxation stops, often at its first step in the second functional, once it is predicted to gain under 4 meV more in the first or 8 meV in the second, and that gain is counted. One that runs out of steps may have up to 50 meV left. The size correction (after Kumagai and Oba) uses a static permittivity of 11.8 to 17.7 by axis.", "The remaining notes are on the crystal's structure and ground state.", "A real form can lie above another if it is made at high pressure or temperature. DFT can also misrank two forms, as r²SCAN puts rutile above anatase, and hcp Co above bcc.", "The gap of an oxide of Zn, Cd, In or tetravalent Sn in r²SCAN is often half the real one."], "caution": "Some of these results are doubtful; see the notes after them.", "structure": {"cell": {"a": 5.3, "c": 14.058}, "sites": [["Zn", "6c", 0, 0, 0.1351], ["Sn", "6c", 0, 0, 0.3503], ["O", "18f", 0.0074, 0.3061, 0.2519]], "relaxed_in": "r²SCAN", "starting_structure": "a calculated one from the Materials Project"}, "values": {"host_band_gap_eV": 3.35, "stable_charges": [2, 1, 0, -2], "transition_levels": [{"charges": "+2/+1", "above_valence_band_eV": 0.65, "below_conduction_band_eV": 2.7}, {"charges": "+1/0", "above_valence_band_eV": 1.29, "below_conduction_band_eV": 2.07}, {"charges": "0/-2", "above_valence_band_eV": 2.94, "below_conduction_band_eV": 0.42}], "formation_energy_with_fermi_level_at_valence_band_top_eV": {"+2": 1.4, "+1": 2.05, "0": 3.34, "-1": 6.62, "-2": 9.21}, "formation_energy_with_fermi_level_in_mid_gap_eV": 3.34, "growth_for_these_energies": {"favours_the_defect": "most", "chemical_potentials_from_elements_at_0_K_eV": {"O": -1.1}, "in_equilibrium_with": ["the phases into which the crystal would decompose, in its place", "O₂ gas at 1000 K and 1 bar"]}, "opposite_growth": {"chemical_potentials_from_elements_at_0_K_eV": {"O": -2.8}, "in_equilibrium_with": ["the phases into which the crystal would decompose, in its place", "elemental Sn", "solid SnO₂ from the Materials Project"], "adds_to_formation_energy_eV": 1.7}, "unpaired_electrons": {"+2": 0, "+1": 1, "0": 0, "-2": 0}, "capture_of_a_carrier": {"charge_before": 1, "captures": "electron", "zero_phonon_line_eV": 2.07, "relaxation_energy_eV": 1.11, "mean_phonon_energy_meV": 74, "huang_rhys_factor": 15.1, "classical_barrier_to_nonradiative_capture_eV": 0.21, "emission_peak_if_radiative_eV": 0.96, "emission_width_at_300_K_eV": 0.71}}, "ground_state": {"method": "r²SCAN", "program": "our DFT code", "energy_above_hull_meV_per_atom": 55, "magnetic_order": "none"}, "notes_on_the_results": {"notes": ["Aligned by the mean electrostatic potential, HSE06's valence-band top lies 0.91 eV below r²SCAN's, and its conduction-band bottom 0.24 eV above r²SCAN's, whose gap is 2.21 eV with the supercell's settings. These values leave out spin–orbit coupling, which hardly changes the ground state's gap. Unless it is said below, a deep level stays put while those edges move, so its depth changes by that edge's shift.", "The formation energies and levels are from single points in our DFT code with r²SCAN, at the same k-point, on the structures that VASP relaxed: the perfect cell's and the defect's at charges of +2, +1, 0, −1 and −2. The elements' energies are our DFT code's too, as the chemical potentials are. The structures, the spins, the orbitals that decide which states count and the relaxation that follows a capture are VASP's. So are r²SCAN's own gap and band edges above.", "The level (0/−2) takes more than one electron at once (negative U), and there the charge −1 lies 0.35 eV higher.", "At a charge of −2, it has 2 Zn at 2.02 to 2.15 Å, 2 Sn at 2.02 to 2.12 Å and 2 O at 2.38 to 2.45 Å, and one O atom has moved 1.3 Å away from it. At a charge of 0, it has 1 O at 1.53 Å, and one O atom has moved 0.7 Å away from it. At a charge of +1, with one unpaired electron and 70% of the atoms' spin on two O, it has 1 O at 1.39 Å, and one O atom has moved 0.7 Å away from it. At a charge of +2, it has 2 O at 1.45 to 1.49 Å.", "These energies put the crystal 55 meV per atom above its competing phases of other formulas, so it is taken as level with them, which narrows the chemical potentials' range or fixes them. From its element at 0 K, whatever else that would form, it costs 1.10 eV less.", "At a charge of +1 the defect can capture an electron from the conduction-band bottom, which frees 2.07 eV. The atoms then move, by 2.4 amu^½ Å in mass-weighted distance, and give 1.11 eV to phonons, so the emission peaks at 0.96 eV. Of that relaxation, 0.32 eV is the correction for the cell's size, mostly for the ions' polarisation beyond it. The motion and its forces are only those within the cell. By the forces that set off that motion, the phonons' mean energy is 74 meV, and so the Huang–Rhys factor is 15. That makes the band 0.67 eV wide at half its height in the cold, and 0.71 eV at 300 K. The two states' parabolas cross 0.21 eV up, which is the classical barrier to capture without light. Any error in HSE06's gap passes into these energies. Stiff modes rule the phonons' mean energy, so the Huang–Rhys factor is a lower bound. In our tests in GaN, this method's emission peaks were 0.15 to 0.9 eV too low.", "O₂ is taken as no richer than at 1000 K and 1 bar, and all else is at 0 K. No growth is in equilibrium with so unstable a crystal. Its own atoms' chemical potentials are on average 0.06 eV higher than those that are used, and one element's may be many times that, which would shift the formation energies, but not the levels.", "The level (+2/+1) lies inside r²SCAN's own valence band, and would leave the gap if it moved with that edge to HSE06's. Each charge's spin was chosen at a k-point that splits degenerate levels, and in PBEsol unless another came close there, so a higher one may be the true one. Only its likeliest places were calculated, so a lower one may have been missed. Only the nearest neighbours are listed, so longer bonds may be left out. HSE06 often makes so wide a gap too narrow, by a few tenths of an eV or, in the widest, by over 2 eV, so levels may lie further from one edge or both than is given, and one just inside the true gap may be missed. The edges' error also passes into the formation energies of charged states, and of those with a shallow or localised carrier.", "The remaining notes are on the crystal's structure and ground state.", "Another structure of this formula, one from the Materials Project in space group R3c, lies 23 meV per atom below the crystal."]}, "run_times": {"this_property": ["Our DFT code, r²SCAN single point, 7 runs: from 5 s (10 atoms, 98 k-points) to 96 s (81 atoms, 1 k-point, spin-polarised, charged cell) on 4 vCPUs, summing to 6.1 min.", "Our DFT code, HSE06 single point with band energies (10 atoms, 98 k-points, bands at 1 k-point): 27 s on 16 vCPUs (AMD EPYC).", "Our DFT code, r²SCAN single point with band energies (10 atoms, 196 k-points, bands at 4 k-points): 8 s on 4 vCPUs (AMD EPYC).", "Our DFT code, r²SCAN DFPT Γ-point phonons, permittivity and Born charges with their ground state (10 atoms, 5×5×5 k-mesh, further k-points of its own for the field's response): 19 s on 16 vCPUs (AMD EPYC).", "pydefect, finite-size charge corrections, 18 runs: 2 to 3 s each on 4 vCPUs, summing to 45 s.", "Its runs, timed or not, include those on the perfect crystal, and any on an element, but not those behind its hull of competing phases."]}}